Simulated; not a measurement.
{"material": "amorphous As₇Se₉₃", "family": "infrared chalcogenide glasses", "design": {"base": "Se", "second": "As", "second_percent": 7, "third": null, "third_percent": 0, "fourth": null, "fourth_percent": 0}, "nominal_atomic_percent": {"As": 7.0, "Se": 93.0}, "method": "One cell of this glass, which learned potentials quenched from the melt and DFT then relaxed. One cell's values scatter about the glass's. The melts were cooled under a load, which was chosen to bring six trial glasses near their measured densities. So fast a quench leaves more disorder than a real glass has, and the composition may really crystallise or unmix. VASP then calculated the cells in r²SCAN+rVV10 at one k-point, without spin. A cell counts as relaxed if no force is over 0.15 eV/Å. A learned potential proposes how the ions follow a strain or a field, and directions in which it slides are pinned. That can leave one cell's modulus a fifth too high. The moduli are Voigt's averages, an upper bound. Neighbours are counted within 0.4 Å of the sum of their covalent radii but not across four-membered rings, and their means are over the atoms. The mean bond length averages each kind of bond's median. The formation energy is from the elements' crystals and molecules, whose runs had their own cutoff and k-meshes, with no correction. The electrons' responses are plain r²SCAN's. The spectrum is of independent electrons on a finer mesh, with the empty bands raised by HSE06's shift. Tauc's line is fitted where α is 100,000 to 400,000 per cm. The index is at 1550 nm, from that spectrum alone. The index leaves out the defects' absorption, below the Tauc gap or under 0.25 eV in r²SCAN. A nearly gapless cell's index can be a fifth from the others'.", "check_against_measurements": {"summary": "Against measurements on chalcogenide films and glasses, this method's mean error, and its root-mean-square error in a change, were: density 3% low and 4% (32 cases, and 1 with no value); Young's modulus 14% low and 20% (32 cases); index 7% high and 11% (18 cases); dielectric constant κ 4% high and 24% (8 cases, and 2 with no value); Tauc gap 22% low and 29% (27 cases). Over amorphous materials of all sorts, they were 1% high and 2% for 50 bond lengths, and 1% high and 13% for 53 coordination numbers. Between like materials the Tauc gap did no better than predicting no change. There were too few cases to judge dielectric constant κ. No formation energy or thermal conductivity was compared.", "properties": {"density": {"bar": "met", "least_change_taken_as_resolved": "10%"}, "Young's modulus": {"bar": "missed, with an error in a change of 20%, against a bar of 13% and 44% for predicting no change", "least_change_taken_as_resolved": "22%"}, "refractive index": {"bar": "missed, with an error in a change of 11%, against a bar of 3.5% and 22% for predicting no change", "least_change_taken_as_resolved": "13%"}, "mean bond length": {"bar": "missed, with an error in a change of 2.7% among films, against a bar of 2% and 22% for predicting no change", "least_change_taken_as_resolved": "4%"}, "mean coordination number": {"bar": "missed, with an error in a change of 13% (15% among films), against a bar of 10% and 69% for predicting no change", "least_change_taken_as_resolved": "17%"}}, "failed": {"Tauc gap, between like materials": "an error in a change of 29%, against a bar of 9% and 24% for predicting no change"}}, "atoms_in_the_cell": {"As": 6, "Se": 92}, "density_g_per_cm3": 4.218, "youngs_modulus_gpa": 11.478, "mean_coordination": 2.061, "mean_bond_length_angstrom": 2.367, "formation_energy_ev_per_atom": 0.068, "bulk_modulus_gpa": 10.073, "shear_modulus_gpa": 4.381, "failures": [], "structure_from_the_learned_potential": {"cubic_cell_side_angstrom": 14.494, "positions_angstrom": {"As": [[9.368, 6.875, 4.954], [11.038, 4.066, 3.325], [4.219, 3.37, 13.757], [9.397, 4.908, 10.491], [4.287, 13.116, 7.117], [9.744, 11.533, 12.716]], "Se": [[8.751, 13.943, 6.504], [8.256, 3.332, 9.052], [6.698, 4.947, 6.357], [11.508, 2.149, 1.952], [5.932, 0.964, 9.111], [0.615, 1.675, 2.595], [1.911, 8.509, 7.243], [9.788, 0.088, 10.27], [4.664, 12.947, 13.733], [12.87, 12.46, 2.278], [3.389, 2.549, 11.657], [7.413, 11.016, 13.157], [8.404, 4.373, 12.643], [1.847, 2.77, 4.305], [13.076, 8.575, 8.957], [2.5, 5.061, 14.219], [6.813, 2.592, 2.41], [6.222, 2.985, 10.275], [5.538, 1.651, 5.75], [5.422, 8.705, 2.628], [7.484, 13.467, 3.06], [13.627, 0.511, 11.098], [3.326, 13.103, 10.25], [0.472, 8.42, 3.911], [8.117, 11.883, 7.388], [12.103, 7.308, 10.669], [5.44, 13.929, 10.859], [4.094, 5.12, 2.568], [3.908, 8.463, 12.361], [7.016, 6.719, 7.852], [10.114, 8.332, 11.383], [11.928, 1.421, 7.258], [4.0, 11.43, 2.477], [0.337, 11.703, 8.945], [1.593, 6.41, 8.129], [14.074, 5.544, 7.115], [2.337, 13.1, 2.823], [2.053, 13.709, 6.347], [6.787, 10.962, 10.894], [9.102, 9.264, 4.955], [7.618, 8.157, 1.712], [9.524, 3.132, 4.965], [12.16, 13.359, 0.246], [10.046, 11.018, 8.461], [9.343, 6.898, 7.383], [10.196, 6.576, 0.822], [2.785, 14.381, 13.624], [12.797, 10.175, 1.72], [13.193, 4.087, 11.311], [14.303, 5.637, 1.662], [10.841, 9.472, 13.331], [1.609, 5.466, 12.037], [11.558, 5.584, 13.626], [10.789, 3.474, 6.91], [9.291, 4.661, 1.788], [1.627, 8.601, 12.378], [0.748, 2.757, 8.25], [3.689, 11.036, 0.189], [2.093, 5.058, 4.003], [2.825, 1.716, 8.297], [13.305, 6.823, 3.414], [4.161, 3.169, 6.891], [0.973, 10.967, 12.597], [3.51, 4.752, 10.811], [4.507, 8.201, 10.04], [13.533, 6.706, 14.212], [8.981, 9.775, 2.637], [5.219, 11.709, 5.395], [9.91, 12.636, 0.343], [13.14, 12.826, 7.799], [1.277, 12.224, 4.696], [8.397, 0.532, 12.108], [4.129, 7.179, 1.408], [7.791, 0.603, 1.462], [3.263, 1.597, 0.647], [11.664, 13.666, 11.326], [9.32, 2.313, 13.302], [5.383, 9.547, 6.389], [12.961, 1.062, 3.399], [3.583, 8.344, 5.541], [0.529, 9.502, 1.829], [11.223, 3.369, 10.236], [11.684, 11.257, 6.805], [14.001, 1.927, 6.36], [4.94, 1.703, 3.444], [6.769, 8.645, 10.418], [3.923, 11.39, 8.725], [13.615, 2.197, 12.695], [12.749, 7.478, 6.893], [13.776, 11.023, 11.05], [9.474, 13.376, 4.353], [7.076, 6.215, 4.438]]}}, "structure_relaxed_by_dft": {"cubic_cell_side_angstrom": 14.482, "positions_angstrom": {"As": [[8.972, 7.158, 4.619], [10.936, 4.238, 3.236], [3.796, 3.281, 13.608], [9.218, 5.165, 10.567], [4.459, 13.043, 7.216], [9.93, 11.552, 12.833]], "Se": [[8.667, 14.022, 6.735], [8.247, 3.468, 9.081], [6.538, 5.085, 6.296], [11.358, 2.21, 1.991], [6.005, 0.964, 9.054], [0.313, 1.232, 2.667], [2.182, 8.393, 7.667], [9.745, 0.151, 10.496], [4.731, 13.043, 13.616], [13.081, 12.295, 2.405], [3.387, 2.291, 11.459], [7.586, 11.103, 13.299], [7.989, 4.571, 12.608], [1.758, 2.213, 4.251], [13.428, 8.881, 9.235], [1.78, 4.679, 13.658], [6.772, 2.532, 2.421], [6.337, 2.918, 10.391], [5.512, 1.56, 5.73], [4.379, 8.34, 2.223], [7.721, 13.471, 3.242], [13.561, 0.667, 10.828], [3.554, 13.039, 10.253], [0.772, 8.091, 3.865], [8.325, 11.803, 7.416], [12.312, 7.463, 10.703], [5.676, 13.884, 10.818], [3.834, 4.59, 2.304], [3.938, 8.153, 12.585], [6.881, 6.854, 7.769], [10.308, 8.501, 11.364], [11.767, 1.816, 7.367], [4.698, 11.747, 2.461], [0.526, 11.922, 9.13], [1.791, 6.166, 8.011], [13.924, 5.801, 7.268], [2.686, 12.919, 2.861], [2.197, 13.477, 6.348], [6.941, 10.878, 11.059], [8.502, 9.509, 4.279], [6.625, 7.846, 1.446], [9.454, 3.426, 4.959], [12.436, 13.256, 0.37], [10.244, 11.2, 8.637], [9.109, 7.31, 7.031], [9.991, 6.754, 0.692], [2.658, 14.184, 13.49], [13.027, 10.016, 1.869], [13.169, 4.247, 11.07], [14.167, 5.409, 1.65], [11.019, 9.475, 13.398], [1.643, 5.337, 11.371], [11.46, 5.723, 13.617], [10.717, 3.883, 6.881], [9.144, 4.839, 1.734], [1.701, 8.535, 12.317], [0.73, 2.844, 8.271], [4.267, 11.042, 0.251], [2.012, 4.496, 3.901], [2.711, 1.635, 8.224], [13.442, 6.605, 3.508], [4.143, 3.063, 6.912], [1.367, 10.939, 12.685], [3.816, 4.474, 10.647], [4.722, 8.071, 10.312], [13.448, 6.736, 14.32], [8.039, 9.602, 1.944], [5.449, 11.709, 5.473], [10.136, 12.697, 0.451], [13.312, 13.04, 7.971], [1.749, 11.85, 4.719], [8.418, 0.67, 12.351], [3.383, 6.534, 1.051], [7.861, 0.557, 1.563], [2.945, 1.47, 0.529], [11.743, 13.804, 11.461], [9.109, 2.653, 13.395], [5.483, 9.492, 6.354], [12.61, 1.053, 3.573], [3.562, 8.39, 5.663], [0.76, 9.257, 1.817], [10.937, 3.545, 10.4], [11.937, 11.423, 7.0], [13.864, 2.091, 6.385], [4.907, 1.572, 3.419], [6.974, 8.517, 10.688], [4.159, 11.27, 8.785], [13.715, 2.388, 12.399], [13.119, 7.932, 7.052], [14.04, 11.312, 11.318], [9.646, 13.672, 4.635], [6.671, 6.322, 4.32]]}}, "run_times": ["melt and quench on a learned NEP in LAMMPS, and an anneal on PET-MAD-S 1.6, 6 runs (98 to 104 atoms): 650 to 712 s each on 4 vCPUs (Intel Xeon).", "r²SCAN+rVV10 relaxation in VASP, 6 runs (98 to 104 atoms): 549 to 2,216 s each on 16 vCPUs (AMD EPYC, Intel Xeon).", "r²SCAN response to a field in VASP, 4 runs (98 to 104 atoms): 1,224 to 3,055 s each on 16 vCPUs (AMD EPYC, Intel Xeon).", "r²SCAN+rVV10 force constants in VASP, 4 runs (98 to 104 atoms): 506 to 751 s each on 16 vCPUs (AMD EPYC, Intel Xeon).", "r²SCAN+rVV10 elastic constants in VASP, 6 runs (98 to 104 atoms): 658 to 1,656 s each on 16 vCPUs (AMD EPYC, Intel Xeon).", "HSE06 levels in VASP, 4 runs (98 to 104 atoms): 191 to 238 s each on 16 vCPUs (AMD EPYC, Intel Xeon).", "r²SCAN optical spectrum in VASP, 4 runs (98 to 104 atoms): 617 to 974 s each on 16 vCPUs (AMD EPYC)."]}